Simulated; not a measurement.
{"formula": "ScVO4", "space_group": "I4_1/a", "property": "band gap", "method": {"name": "HSE06, without phonons or spin–orbit coupling, but for the values that name the coupling", "program": "dft", "known_error": "In our tests on 25 oxides of early transition metals to which it gave 2 to 4 eV, HSE06 missed the measured gap, mostly an edge of absorption, by 0.4 eV on average, and was usually too wide."}, "structure": {"origin_choice": 2, "cell": {"a": 4.851, "c": 10.619}, "sites": [["Sc", "4a", 0, 0.25, 0.125], ["V", "4b", 0, 0.25, 0.625], ["O", "16f", 0.1618, 0.0111, 0.2928]], "relaxed_in": "r²SCAN", "starting_structure": "a guess, made by putting other elements into a known structure and scaling its cell"}, "values": {"band_gap_eV": 3.98, "gap_type": "direct", "valence_top_at": "Γ", "conduction_bottom_at": "Γ", "least_direct_gap_eV": 3.98, "band_gap_with_spin_orbit_eV": 3.98}, "measured": ["Measured on ScVO4 (I41/amd): optical gap 3.49 eV (77 K, lowest band of the luminescence excitation spectrum)."], "ground_state": {"method": "r²SCAN", "program": "dft", "energy_above_hull_meV_per_atom": 24, "band_gap_eV": 2.77, "magnetic_order": "none"}, "notes_on_the_results": {"notes": ["Spin–orbit coupling doesn't change the gap in r²SCAN on this structure, and so is taken not to change HSE06's.", "The remaining notes are on the crystal's structure and ground state.", "The crystal's relaxation began in space group C2/c with 12 atoms in the primitive cell, and ended within 0.03 Å of the higher symmetry of space group I4_1/a.", "The crystal lies 24 meV per atom above another structure of this formula, a measured one (COD 4501809) in space group I4_1/amd."]}, "run_times": {"this_property": ["HSE06 single point with band energies (12 atoms, 75 k-points, bands at 5 k-points): 14 s on 16 vCPUs (AMD EPYC).", "r²SCAN+SOC single point with band energies (12 atoms, 75 k-points, with a search for the band edges over many further k-points): 16 s on 16 vCPUs (AMD EPYC).", "Together these used 8.0 vCPU-minutes.", "Of these, the runs added for a study of the band edges with spin–orbit coupling (methods run: r²SCAN+SOC) used 4.3 vCPU-minutes.", "A calculation may also rest on runs that weren't added for it."]}}